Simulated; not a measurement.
{"formula": "TiCl3", "space_group": "P6_3/mcm", "property": "orbital make-up of the electronic states", "method": {"name": "r²SCAN+U+rVV10 (U = 1.4 eV on Ti), with Löwdin's projections of the states", "program": "our DFT code", "known_error": "In our tests on eleven compounds of Cr to Ni, VASP's U, which acts on other orbitals than our DFT code's, gave the d states 1 to 9 points more of the valence edge, in one made the lowest empty state another band's, and moved the d states' centre up by up to 0.4 eV and the anion's p down by up to 0.6 in the five where those were compared, while another choice of orbitals often changes a share by 10 to 60% of itself."}, "notes": ["Our DFT code projects the states on free atoms' orbitals, made orthogonal by Löwdin's method, and our own script averages over energy, so counts and shares are approximate.", "A shell's centre is the mean energy of the middle 80% of its filled states, over all its element's atoms, and its marks are the means around their 10% and 90% points. Its count includes its share of the bonds, so a formally empty shell has one too.", "Energies are from the valence-band top, and states are counted down to −17 eV. A shell may have gaps between its marks, so its centre is a mean and needn't be a level. Weight in a distant band can pull a mark far out, and the centre too.", "The U lowers the filled states of the shell that it acts on and raises the empty ones, so these figures depend on its size.", "The shares of the highest filled and the lowest empty state are means over any states that are degenerate with them. Those within 0.3 eV can differ, since a flatter band nearby can outweigh that state.", "The rest of the states lies in shells that aren't named, such as most elements' outer s, or in no orbital, as between the atoms. Most metals' empty p shells aren't projected on, so their neighbours' counts and shares take in part of that weight.", "The remaining notes are on the crystal's structure and ground state.", "A real form can lie above another if it is made at high pressure or temperature. DFT can also misrank two forms, as r²SCAN puts rutile above anatase, and hcp Co above bcc.", "In our tests on five chlorides and bromides, the gap in r²SCAN with a U was up to 1.5 eV too narrow.", "r²SCAN+U+rVV10 can choose the wrong magnetic order, or give one to a crystal that really has none.", "A U can give moments to a compound with one d electron that really has none, as it does the metal SrVO₃, and VO₂, whose ions really pair."], "caution": "The crystal's structure or ground state is in some doubt; see the notes after the results.", "structure": {"cell": {"a": 6.196, "c": 5.889}, "sites": [["Ti", "2b", 0, 0, 0], ["Cl", "6g", 0.3112, 0, 0.25]], "relaxed_in": "r²SCAN+U+rVV10 (U = 1.4 eV on Ti)", "starting_structure": "a measured one from the Crystallography Open Database"}, "values": {"filled_shells": {"Ti 3d": {"electrons_per_atom": 2.4, "centre_eV": null, "lower_mark_eV": null, "upper_mark_eV": -0.2}, "Cl 3p": {"electrons_per_atom": 5.4, "centre_eV": -3.33, "lower_mark_eV": -4.7, "upper_mark_eV": -2.0}}, "shares_within_0.3_eV_of_the_valence_band_top_percent": {"Ti 3d": 74, "Cl 3p": 25, "the rest": 1}, "shares_within_0.3_eV_of_the_conduction_band_bottom_percent": {"Ti 3d": 87, "Cl 3p": 12, "the rest": 2}, "shares_of_the_highest_filled_state_percent": {"Ti 3d": 73, "Cl 3p": 26, "the rest": 1}, "shares_of_the_lowest_empty_state_percent": {"Ti 3d": 87, "Cl 3p": 11, "the rest": 2}}, "ground_state": {"method": "r²SCAN+U+rVV10", "program": "our DFT code", "energy_above_hull_meV_per_atom": 32, "magnetic_order": "antiferromagnetic"}, "notes_on_the_results": {"notes": ["Part of Ti 3d lies far down, among the s bands, which pull its lower mark down to −7.9 eV, and can pull its centre too, which comes out at −2.85 eV, so neither is given as a value.", "The remaining notes are on the crystal's structure and ground state.", "The crystal lies 32 meV per atom above another structure of this formula, a measured one (COD 1535654) in space group C2/m.", "The electrons with a U may settle in several states, and this is the lowest that a search found in this cell."]}, "run_times": {"this_property": ["Our DFT code, r²SCAN+U+rVV10 single point with density of states (8 atoms, 5×5×5 k-mesh, 1,210-point k-mesh for the density of states, spin-polarised): 21 s on 16 vCPUs (AMD EPYC)."]}}